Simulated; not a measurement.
{"formula": "K4NaCuO2Se", "space_group": "P4/mmm", "property": "refractive index and optical absorption", "method": {"name": "r²SCAN+rVV10 by independent particles, moved to HSE06's gap, without excitons, local fields, phonons or spin–orbit coupling", "program": "dft", "known_error": "In our tests on 54 crystals with direct gaps over 1.2 eV, it missed the refractive index measured below the gap by 3% on average, while Abbe numbers were about a quarter too high, and absorption near the edge was often only half the measured."}, "notes": ["The onsets share the error of HSE06's gap. In our tests on 80 compounds of Cu or Ag, HSE06 missed the measured gap by 0.35 eV on average, and was usually too narrow.", "The remaining notes are on the crystal's structure and ground state.", "r²SCAN binds monovalent Cu in oxides too weakly against divalent Cu and the metal, by about 0.1 eV for each Cu atom in our test against measurement. So it makes Cu₂O unstable against CuO and Cu, though the real one is stable.", "r²SCAN+rVV10 puts Cu's and Ag's filled d levels too high, so such a compound's gap is typically 0.6 to 1.1 eV too narrow, and can close."], "values": {"refractive_index_at_long_wavelengths": 1.76, "electronic_permittivity": 3.1, "refractive_index_at_589_nm": 1.83, "refractive_index_at_589_nm_by_polarisation": {"across c": 1.82, "along c": 1.85}, "birefringence_at_long_wavelengths": 0.024, "birefringence_at_589_nm": 0.033, "abbe_number": null, "onset_of_direct_absorption_at_1_per_μm_eV": 3.15, "onset_above_band_gap_eV": 0.6, "onset_of_direct_absorption_at_10_per_μm_eV": 4.02, "direct_absorption_at_589_nm_per_μm": 0, "efficiency_of_an_ideal_solar_cell_0.5_μm_thick_by_direct_absorption_percent": 3.1}, "structure": {"cell": {"a": 5.329, "c": 8.046}, "sites": [["K", "4i", 0, 0.5, 0.2516], ["Na", "1a", 0, 0, 0], ["Cu", "1b", 0, 0, 0.5], ["O", "2g", 0, 0, 0.2784], ["Se", "1c", 0.5, 0.5, 0]], "relaxed_in": "r²SCAN+rVV10", "starting_structure": "a calculated one from the Open Quantum Materials Database"}, "ground_state": {"method": "r²SCAN+rVV10", "program": "dft", "energy_above_hull_meV_per_atom": 32, "magnetic_order": "none"}, "notes_on_the_results": {"notes": ["Every transition is moved up by 1.20 eV, which makes the least direct gap 2.62 eV, as in HSE06. The band gap in HSE06 is 2.55 eV, and without phonons nothing is absorbed between the two.", "The transition across r²SCAN+rVV10's least direct gap, at Γ, is forbidden or nearly so: its Kane energy 2|p|²/m is under 0.01 eV. The first transition at that point whose mean Kane energy is 1 eV or more lies 1.16 eV higher.", "Direct absorption that is under 1 per μm, but can still matter in a thick piece, begins at the least direct gap of 2.62 eV.", "Some polarisation reaches 1 per μm at 3.12 eV, and each has done so by 3.78 eV. But they don't all reach it at once until 4.00 eV. By axis, it is first reached at 3.78 eV across c and 3.12 eV along c.", "Up to 10 eV, the mean ε₂, smoothed by 0.1 eV, has 6 peaks, of which the lowest in energy and the most prominent are 0.27 at 3.3 eV, 3.5 at 4.5 eV, 3.5 at 6.4 eV and 3.5 at 7.5 eV.", "The mean index rises by 0.0610 from 656 to 486 nm, for an Abbe number of 13.6, which doesn't count, since the crystal absorbs at or near those wavelengths.", "Sunlight (AM1.5G) offers 5.6 mA/cm² above the band gap of 2.55 eV, of which a film 500 nm thick on a mirror, with no reflection at its front, absorbs 1.5 by direct transitions. With only the radiative loss of a perfect absorber with that gap, a film's efficiency would be 3.1%."]}, "run_times": {"this_property": ["HSE06 single point (9 atoms, 64 k-points): 21 s on 16 vCPUs (Intel Xeon).", "r²SCAN+rVV10 single point with independent-particle optics (9 atoms, 72 k-points, 88 bands, k·p interpolation between the k-points): 66 s on 4 vCPUs (Intel Xeon).", "r²SCAN+rVV10 single point with independent-particle optics (9 atoms, 72 k-points, 1 k-point for the optics, 15 empty bands): 21 s on 4 vCPUs (Intel Xeon).", "Together these used 11 vCPU-minutes."]}}